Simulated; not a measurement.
{"subject": "Diffusion of one Ru adatom on two layers of pseudomorphic W on Mo(110)", "series": ["Adatoms on two layers of pseudomorphic W on Mo(110), in which the adatom changes", "Ru adatoms on Mo(110), with a pseudomorphic cap beneath them, in which the cap changes"], "substrate": "The cell has Mo₄₈W₃₂ and one adatom, in 10.89 × 10.89 Å at 109°, and is 24.4 Å high. It was cut from the bcc crystal (a = 3.143 Å in r²SCAN+rVV10), with close-packed rows along x, and its lowest 32 atoms are held. The added element's arrangement is a chosen model, begun on the sites that continue the metal's own stacking, and wasn't compared with others, such as mixed, clustered or misfitted ones. The clean slab was relaxed in each semilocal method, also from one random shake, which found nothing lower by over 0.02 eV. No other reconstruction was tried, whatever the real face does.", "method": {"r²SCAN+rVV10": "Plane-wave PAW in the DFT code, with a cutoff of 450 eV (the middle of a smooth one), 3 × 3 k-points centred on Γ, Gaussian smearing of 0.15 eV extrapolated to zero, and a dipole correction. Sites and saddles were run without spin, unless a test of each found a lower magnetic state. Each site and saddle is converged to 0.03 eV/Å on DFT's own forces, and each saddle's DFT curvature along its path is negative or nearly zero, unless a doubt says otherwise. Forces had an SCF tolerance of 1e-6 eV an atom, which is looser than the default. Each energy had the default, and the program's search for lower electronic states.", "PBEsol": "Converged in the same way at its own lattice constant (-0.4%), with a cutoff of 420 eV. Its points began at r²SCAN+rVV10's, and it had no search of its own for other sites or paths.", "RPBE": "Converged in the same way at its own lattice constant (+1.0%), with a cutoff of 420 eV. Its points began at r²SCAN+rVV10's, and it had no search of its own for other sites or paths.", "search": "The learned potential PET-MAD-S v1.6.0 and then PET-OMat-S v1.0.0, corrected to this case's 8 r²SCAN+rVV10 points, proposed the structures. From 6 unlike places it found 1 site and traced 2 paths between sites, and 2 exchanges with one surface atom, of which DFT followed the lowest if it came within about 0.6 eV of the hops. Every energy here is DFT's, but which sites a saddle joins, and the stability of each point in other directions, rest on that corrected potential. An exchange that DFT didn't follow can still end far below the adatom's lowest site.", "left_out": "The energies have no zero-point or thermal part, and no spin–orbit coupling. The cell is neutral, and the surface has no defects but those named."}, "known_errors": ["No measurement on a strained, capped, alloyed or partly covered metal was compared. Against 87 measured barriers on flat faces, mostly of metals, r²SCAN+rVV10's median error is 26% (0.08 eV), more often too high than too low, which misses our mark of 20%. Between cases that share an adatom or a substrate and differ by over 0.1 eV, it has the right order in 169 of 186 pairs, with a mean error of 47% of the mean difference. The measurements have errors too, and those of different laboratories sometimes differ severalfold. On the 67 that all three have, the median errors are 25% in r²SCAN+rVV10, 26% in PBEsol and 19% in RPBE.", "Against 26 measured adsorption energies of metal atoms, nearly all on metals, r²SCAN+rVV10's median error is 26% (0.53 eV; always guessing the measured median gives 15%), and it binds too strongly in 21. That misses our mark of 10%.", "A harder search from other starts, begun on another potential, was made for 24 random cases of this sort. It changed none of 31 barriers by over 0.03 eV, and 2 more had a value in only one of the searches. Rearranged structures are only met by chance, and it met one over 0.1 eV below the usual search's lowest in 1 of those cases. In one its lowest site was 1.6 eV (20%) higher.", "In 15 random cases on flat metals, two more layers with a finer k-mesh and more vacuum changed barriers by a mean of 0.01 eV (2% of their mean size) and at most 0.03 eV, and adsorption energies by a mean of 0.04 eV (1% or less of their mean size) and at most 0.14 eV. In 1 case the larger cell gave no barrier. In one more the two cells' lowest sites were unlike structures, 2.8 eV apart.", "In 11 random cases on flat metals, a wider cell changed barriers by a mean of 0.01 eV (3% of their mean size) and at most 0.07 eV, and adsorption energies by a mean of 0.04 eV (1% of their mean size) and at most 0.11 eV. In one more the two cells' lowest sites were unlike structures, 1.1 eV apart."], "meanings": "An adsorption energy is from the clean slab and the free atom, and is negative where the atom binds. A barrier for hopping is the highest saddle on the lowest route that was found from the adatom's lowest site to a copy of it, less that site's energy. A structure counts as rearranged, and not as a site, if an atom of the slab has left its place, or if the adatom lies over 2 Å below where it would touch the slab from above (by covalent radii).", "energies_eV": {"barrier for hopping, in the easiest direction": {"r²SCAN+rVV10": 0.87, "PBEsol": 0.884, "RPBE": 0.814}, "adsorption energy": {"r²SCAN+rVV10": -6.583, "PBEsol": -7.464, "RPBE": -6.089}}, "agreement_between_methods": ["The barrier for hopping spans 0.070 eV among these 3 methods, or 8% of their mean size.", "The adsorption energy spans 1.375 eV among these 3 methods, or 20% of their mean size.", "They agree on the sign of each energy that more than one of them gives."], "rates_per_second": {"about": "At 25, 100, 250 and 400 °C, for crossing one copy of that saddle from the site that its barrier counts from, by transition-state theory with no tunnelling or recrossing. Every method takes r²SCAN+rVV10's prefactors, which treat the adatom alone, on a held slab, as a quantum harmonic oscillator. The prefactors haven't been checked against measurements, and an error of 0.1 eV in a barrier changes a rate 49-fold at 25 °C and 5.6-fold at 400 °C.", "hopping, in the easiest direction": {"prefactor": "1.8e12, 1.8e12, 1.8e12, 1.8e12 (from vibrations of 1.8, 4.0 and 7.3 THz at the site, and 4.0 and 7.3 THz across the saddle)", "r²SCAN+rVV10": "3.6e-3, 3.2e0, 7.5e3, 5.5e5", "PBEsol": "2.1e-3, 2.1e0, 5.5e3, 4.4e5", "RPBE": "3.2e-2, 1.8e1, 2.6e4, 1.5e6", "fastest_over_slowest": "15, 8.8, 4.7, 3.3"}}, "routes_in_r²SCAN+rVV10": {"barrier for hopping, in the easiest direction": "Routes of this height span the whole plane. On the corrected potential one of them has 1 move, of 2.7 Å, and advances by (-0.9, 2.6) Å."}, "sites_and_saddles_in_r²SCAN+rVV10": {"lowest site": {"place": "a long bridge (the lattice's own site)", "nearest_neighbours_A": "2 W at 2.40, 2 W at 2.81", "height_over_the_clean_slab's_outermost_atom_A": 1.81, "most_displaced_atom_of_the_slab": "W, by 0.08 Å", "adatom's_Bader_charge_e": -0.63, "adatom's_Hirshfeld_moment_muB": 0.0, "change_in_the_work_function_eV": -0.38, "atoms_around_the_adatom_A": "Ru 0.00 0.00 0.00; W -0.93 -1.31 -1.77; W 0.93 1.32 -1.77; W 1.80 -1.27 -1.74; W -1.80 1.27 -1.74; W 0.00 0.00 -3.98"}, "saddle of the hop": {"energy_over_the_lowest_site_eV": 0.87, "place": "a short bridge", "nearest_neighbours_A": "2 W at 2.35", "height_over_the_clean_slab's_outermost_atom_A": 1.86, "most_displaced_atom_of_the_slab": "W, by 0.09 Å", "adatom's_Bader_charge_e": -0.55, "adatom's_Hirshfeld_moment_muB": 0.0, "change_in_the_work_function_eV": -0.33, "adatom's_rough_share_of_the_motion_along_the_path": 0.94, "atoms_around_the_adatom_A": "Ru 0.00 0.00 0.00; W -1.45 -0.01 -1.85; W 1.45 0.01 -1.85; W 0.44 2.53 -1.80; W -0.44 -2.53 -1.80; W -2.29 2.56 -1.83; W 2.29 -2.56 -1.83"}}, "clean_surface": {"work_function_eV": {"r²SCAN+rVV10": 4.96, "PBEsol": 4.92, "RPBE": 4.67}, "top_layer's_d_band_centre_from_the_Fermi_level_eV": {"r²SCAN+rVV10": {"W": -0.01}}}, "free_atom": {"moment_muB": {"r²SCAN+rVV10": 4.0, "PBEsol": 4.0, "RPBE": 4.0}}, "run_times": ["r²SCAN+rVV10 relaxation of a bulk metal in the DFT code (1 atoms): 9 s on 8 vCPUs (AMD EPYC).", "r²SCAN+rVV10 relaxation of a clean slab (80 atoms): 528 s on 16 vCPUs (AMD EPYC).", "search for sites and paths on the learned potential PET-MAD-S v1.6.0 (81 atoms): 279 s on 8 vCPUs (AMD EPYC).", "r²SCAN+rVV10 single points that steer the search in the DFT code, 3 runs (81 atoms): 71 to 732 s each on 16 vCPUs (AMD EPYC, Intel Xeon).", "search for sites and paths on the learned potential PET-OMat-S v1.0.0, corrected to the DFT points so far, 3 runs (81 atoms): 164 to 400 s each on 8 vCPUs (AMD EPYC).", "r²SCAN+rVV10 points that settle a minimum, and its search for lower states, in the DFT code (81 atoms): 1,685 s on 16 vCPUs (AMD EPYC 9755).", "r²SCAN+rVV10 points that settle a saddle, and its search for lower states, in the DFT code (81 atoms): 920 s on 16 vCPUs (AMD EPYC).", "r²SCAN+rVV10 single point of a clean slab, with the search for lower states, in the DFT code (80 atoms): 653 s on 16 vCPUs (AMD EPYC).", "r²SCAN+rVV10 states of a free atom in the DFT code (1 atoms): 40 s on 8 vCPUs (AMD EPYC).", "r²SCAN+rVV10 single points for the adatom's vibrations in the DFT code, 2 runs (81 atoms): 290 to 360 s each on 16 vCPUs (AMD EPYC).", "PBEsol relaxation of a bulk metal in the DFT code (1 atoms): 7 s on 8 vCPUs (AMD EPYC).", "PBEsol relaxation of a clean slab, 2 runs (80 atoms): 25 to 271 s each on 16 vCPUs (AMD EPYC).", "PBEsol single point of a clean slab, with the search for lower states, in the DFT code (80 atoms): 441 s on 16 vCPUs (AMD EPYC).", "PBEsol states of a free atom in the DFT code (1 atoms): 14 s on 8 vCPUs (AMD EPYC).", "PBEsol points that settle a minimum, and its search for lower states, in the DFT code (81 atoms): 361 s on 16 vCPUs (AMD EPYC).", "PBEsol points that settle a saddle, and its search for lower states, in the DFT code (81 atoms): 570 s on 16 vCPUs (Intel Xeon).", "RPBE relaxation of a bulk metal in the DFT code (1 atoms): 7 s on 8 vCPUs (AMD EPYC).", "RPBE relaxation of a clean slab, 2 runs (80 atoms): 27 to 314 s each on 16 vCPUs (AMD EPYC).", "RPBE single point of a clean slab, with the search for lower states, in the DFT code (80 atoms): 508 s on 16 vCPUs (AMD EPYC).", "RPBE states of a free atom in the DFT code (1 atoms): 16 s on 8 vCPUs (AMD EPYC).", "RPBE points that settle a minimum, and its search for lower states, in the DFT code (81 atoms): 425 s on 16 vCPUs (AMD EPYC).", "RPBE points that settle a saddle, and its search for lower states, in the DFT code (81 atoms): 428 s on 16 vCPUs (AMD EPYC)."]}